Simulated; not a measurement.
{"formula": "Cu2ZnGeS4", "space_group": "Pmn2_1", "property": "Bader charges", "method": {"name": "r²SCAN, with Bader's analysis of the density", "program": "our DFT code", "known_error": "In our tests on over 100 crystals, our DFT code's and VASP's mean charges of an element differed by 0.01 e in the median, and by about 0.3 e at most, in perchlorates, where our DFT code's match a calculation with all the electrons."}, "notes": ["A Bader charge is not an oxidation state: in a salt it's usually smaller, and in an alloy it also counts how the atoms share the space.", "Our own script averages the atoms' charges, and gives any maximum of the density on a bond between two like atoms of a non-metal or metalloid to those atoms.", "The remaining notes are on the crystal's structure and ground state.", "A real form can lie above another if it is made at high pressure or temperature. DFT can also misrank two forms, as r²SCAN puts rutile above anatase, and hcp Co above bcc.", "r²SCAN puts Cu's and Ag's filled d levels too high, so such a compound's gap is typically 0.6 to 1.1 eV too narrow, and can close."], "caution": "The crystal's structure or ground state is in some doubt; see the notes after the results.", "values": {"mean_charges_e": {"Cu": 0.54, "Zn": 0.96, "Ge": 1.37, "S": -0.85}, "mean_basin_volumes_Å3": {"Cu": 13.7, "Zn": 13.0, "Ge": 13.2, "S": 23.7}}, "structure": {"cell": {"a": 7.414, "b": 6.48, "c": 6.171}, "sites": [["Cu", "4b", 0.2493, 0.1699, 0], ["Zn", "2a", 0, 0.3437, 0.4921], ["Ge", "2a", 0, 0.6671, 0.9923], ["S", "2a", 0, 0.3409, 0.872], ["S", "2a", 0, 0.6781, 0.3569], ["S", "4b", 0.244, 0.8378, 0.8684]], "relaxed_in": "r²SCAN", "starting_structure": "a calculated one from the Materials Project"}, "ground_state": {"method": "r²SCAN", "program": "our DFT code", "energy_above_hull_meV_per_atom": 6, "magnetic_order": "none"}, "notes_on_the_results": {"notes": ["The remaining notes are on the crystal's structure and ground state.", "The crystal lies 6 meV per atom above another structure of this formula, one from our own calculations in space group I-4."]}, "run_times": {"this_property": ["Our DFT code, r²SCAN single point with Bader charges (16 atoms, 150 k-points): 66 s on 4 vCPUs (AMD EPYC)."]}}